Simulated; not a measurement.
{"formula": "YAuSb", "space_group": "P6_3/mmc", "property": "Bader charges", "method": {"name": "r²SCAN, with Bader's analysis of the density", "program": "our DFT code", "known_error": "In our tests on over 100 crystals, our DFT code's and VASP's mean charges of an element differed by 0.01 e in the median, and by about 0.3 e at most, in perchlorates, where our DFT code's match a calculation with all the electrons."}, "notes": ["Sites are numbered by element in the order of the structure's list, and are given only where an element's atoms differ by 0.05 e or more.", "A Bader charge is not an oxidation state: in a salt it's usually smaller, and in an alloy it also counts how the atoms share the space.", "Our own script averages the atoms' charges, and gives any maximum of the density on a bond between two like atoms of a non-metal or metalloid to those atoms.", "Electrons between the atoms, as in an electride, count as an atom's unless the density has a maximum there.", "The values leave out spin–orbit coupling."], "caution": "The crystal's structure or ground state is in some doubt; see the notes after the results.", "values": {"mean_charges_e": {"Y": 1.77, "Au": -1.02, "Sb": -0.75}, "charges_of_unlike_sites_e": {"Y1": 1.71, "Y2": 1.83}, "mean_basin_volumes_Å3": {"Y": 16.4, "Au": 25.6, "Sb": 31.8}}, "structure": {"cell": {"a": 4.529, "c": 16.618}, "sites": [["Y", "2a", 0, 0, 0], ["Y", "2b", 0, 0, 0.25], ["Au", "4f", "1/3", "2/3", 0.1644], ["Sb", "4f", "1/3", "2/3", 0.6067]], "relaxed_in": "r²SCAN", "starting_structure": "a calculated one, made by putting other elements into a structure from the Materials Project or the Crystallography Open Database and relaxing it with the learned potential PET-OMat"}, "ground_state": {"method": "r²SCAN", "program": "our DFT code", "energy_above_hull_meV_per_atom": 12, "magnetic_order": "none"}, "notes_on_the_results": {"notes": ["The remaining notes are on the crystal's structure and ground state.", "The ground state's bands, in r²SCAN, touch or overlap only slightly, and that functional can close a real gap."]}, "run_times": {"this_property": ["Our DFT code, r²SCAN single point with Bader charges (12 atoms, 363 k-points): 22 s on 4 vCPUs (AMD EPYC)."]}}